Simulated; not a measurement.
{"formula": "CsKAgBr4", "space_group": "Cmcm", "property": "band gap", "method": {"name": "HSE06, without phonons or spin–orbit coupling", "program": "dft", "known_error": "In our tests HSE06 closed several narrow gaps, of up to 0.3 eV, and an optical one of 0.75 eV. A zero can also be false where the real crystal has a lower symmetry."}, "notes": ["The calculation keeps the crystal's symmetry, so it could miss a gap that needs orbitals or charges to order, or atoms to pair."], "caution": "The crystal's structure or ground state is in some doubt; see the notes after the results.", "structure": {"cell": {"a": 7.468, "b": 17.189, "c": 7.504}, "sites": [["Cs", "4c", 0, 0.1056, 0.25], ["K", "4c", 0, 0.3854, 0.25], ["Ag", "4c", 0, 0.7461, 0.25], ["Br", "4c", 0, 0.5842, 0.25], ["Br", "4c", 0, 0.9055, 0.25], ["Br", "8d", 0.25, 0.25, 0]], "relaxed_in": "r²SCAN+rVV10", "starting_structure": "a calculated one from the Alexandria database"}, "values": {"band_gap_eV": 0.0}, "ground_state": {"method": "r²SCAN+rVV10", "program": "dft", "energy_above_hull_meV_per_atom": 61, "band_gap_eV": 0.0, "magnetic_order": "none"}, "notes_on_the_results": {"notes": ["The remaining notes are on the crystal's structure and ground state.", "By the formula's charges, there are holes on its Ag or its anions, which r²SCAN+rVV10 may spread too far. So the real crystal may have moments or a gap, as most other salts with such holes do in our calculations."]}, "run_times": {"this_property": ["HSE06 single point with band energies (14 atoms, 36 k-points, bands at 9 k-points): 39 s on 32 vCPUs (Intel Xeon).", "HSE06 single point (14 atoms, 36 k-points): 28 s on 32 vCPUs (Intel Xeon).", "Together these used 36 vCPU-minutes."]}}